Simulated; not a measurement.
{"formula": "InGa7N8", "space_group": "Cm", "property": "point defect", "of": {"defect": "N on In's site"}, "method": {"name": "DD-RSH-CAM supercell at one k-point, with the atoms held where r²SCAN left them after a search in PBEsol, and corrected for its size", "program": "VASP 6.6.1, with our DFT code for the band gap and the permittivities, and pydefect 0.10.1 for the correction", "known_error": "This sort of defect wasn't checked systematically, but donors' levels deeper than 0.1 eV were 0.4 eV from measured ones on average, and anion vacancies' 0.2 eV."}, "notes": ["Charges from +2 to 0 were calculated, in a supercell of 64 atoms whose images lie 10.0 Å apart. There, at one mean-value k-point, away from Γ, VASP relaxed nine defect structures with PBEsol, and then, with r²SCAN, the best at each charge that the defect held. A relaxation stops, often at its first step in the second functional, once it is predicted to gain under 4 meV more in the first or 8 meV in the second, and that gain is counted. One that runs out of steps may have up to 50 meV left. The size correction (after Kumagai and Oba) uses a static permittivity of 10.0 to 11.0 by axis.", "Only the nearest neighbours are listed, so longer bonds may be left out.", "The remaining notes are on the crystal's structure and ground state.", "The gap in r²SCAN is typically 20 to 30% too narrow, by our tests."], "caution": "Some of these results are doubtful; see the notes after them.", "structure": {"cell": {"a": 10.509, "b": 6.455, "c": 7.669, "beta": 133.15}, "sites": [["In", "2a", 0, 0, 0], ["Ga", "2a", 0.0865, 0, 0.6668], ["Ga", "2a", 0.501, 0, 0.0054], ["Ga", "2a", 0.578, 0, 0.6665], ["Ga", "4b", 0.2498, 0.2524, 0.5026], ["Ga", "4b", 0.3363, 0.2496, 0.1729], ["N", "2a", 0.2018, 0, 0.0009], ["N", "2a", 0.2747, 0, 0.6686], ["N", "2a", 0.69, 0, 0.0039], ["N", "2a", 0.7544, 0, 0.6489], ["N", "4b", 0.0246, 0.2636, 0.1807], ["N", "4b", 0.4376, 0.2522, 0.5038]], "relaxed_in": "r²SCAN", "starting_structure": "an ordered model of a disordered alloy, made by putting other elements into a structure from the Materials Project or the Crystallography Open Database and relaxing it with the learned potential PET-OMat"}, "values": {"host_band_gap_eV": 3.06, "stable_charges": null, "transition_levels": [{"charges": "+2/+1", "above_valence_band_eV": 1.06, "below_conduction_band_eV": 2.01}, {"charges": "+1/0", "above_valence_band_eV": 2.21, "below_conduction_band_eV": 0.86}]}, "ground_state": {"method": "r²SCAN", "program": "our DFT code", "energy_above_hull_meV_per_atom": 30, "magnetic_order": "none"}, "notes_on_the_results": {"notes": ["VASP then ran DD-RSH-CAM on three of the defect's structures and on the perfect cell, with the atoms held. Those are the states that were stable in r²SCAN or might become so, and the hybrid hasn't tested any other charge. The valence-band top is the perfect cell's highest level, moved by r²SCAN's step from its k-point to the true top, and the gap of 3.1 eV is DD-RSH-CAM's by our DFT code. DD-RSH-CAM's share of exact exchange falls from 100% at short range to 18% at long range, which is the inverse of the crystal's electronic permittivity, and is half way between at 0.3 Å.", "The study in r²SCAN has these doubts. A separate search, for the crystal's doping limits, found this defect lower, with a formation energy at the valence-band top of 8.88 eV at a charge of −1. So which charges are stable isn't settled, nor is any level or energy that this undercuts. The hybrid ran only on its structures, so a level beside a charge of −1 isn't settled here either.", "As the Fermi level rises through the gap, the defect's charge seems to go from +2 to +1, then 0. (+2/+1) lies 1.06 eV above the valence-band top and 2.01 eV below the conduction-band bottom. (+1/0) lies 2.21 eV above the valence-band top and 0.86 eV below the conduction-band bottom. No negative state was found to be stable in the gap.", "Counting from the valence-band top, the study from r²SCAN's energies, in HSE06's gap of 2.7 eV, has (+2/+1) at 0.62 eV; (+1/0) at 1.90 eV. That puts (+2/+1) 2.07 eV and (+1/0) 0.79 eV below HSE06's conduction-band bottom.", "At a charge of +2, it has 4 N at 1.52 to 1.61 Å, where In had 4 N at 2.10 Å. At a charge of +1, with one unpaired electron and 80% of the atoms' spin on two N, it has 3 N at 1.47 Å, where In had 4 N at 2.10 Å, and lies 0.3 Å off the site. At a charge of 0, it has 3 N at 1.50 Å, where In had 4 N at 2.10 Å, and lies 0.3 Å off the site.", "No run was made at a negative charge, since the search stops where PBEsol shows no level of the defect's own for more electrons, so such a state isn't ruled out."]}, "run_times": {"this_property": ["Our DFT code, r²SCAN DFPT permittivity and Born charges with their ground state (16 atoms, 96 k-points, 336-point k-mesh for the density and further k-points of its own for the field's response): 64 s on 16 vCPUs (AMD EPYC).", "Our DFT code, RPA@r²SCAN dielectric matrix at one q-point with its ground state (16 atoms, 3 k-points, 792 empty bands, 150 eV screening cutoff): 16 s on 16 vCPUs (AMD EPYC).", "Our DFT code, DD-RSH-CAM single point (16 atoms, 45 k-points): 71 s on 16 vCPUs (AMD EPYC).", "Our DFT code, r²SCAN single point (16 atoms, 45 k-points): 10 s on 4 vCPUs (AMD EPYC).", "Our DFT code, HSE06 single point (16 atoms, 45 k-points): 62 s on 16 vCPUs (AMD EPYC).", "Our DFT code, r²SCAN single point with band energies (16 atoms, 100 k-points, bands at 4 k-points): 15 s on 4 vCPUs (AMD EPYC).", "Our DFT code, r²SCAN DFPT Γ-point phonons, permittivity and Born charges with their ground state (16 atoms, 96 k-points, 336-point k-mesh for the density and further k-points of its own for the field's response): 2.1 min on 16 vCPUs (AMD EPYC).", "pydefect, finite-size charge corrections, 8 runs: 2 to 3 s each on 4 vCPUs, summing to 17 s.", "Its runs, timed or not, include those on the perfect crystal, and the semilocal search for the defect's structures."]}}